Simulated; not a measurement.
{"molecule": "MnH", "what": "How manganese monohydride ionises, takes up an electron and breaks into ions, in the gas", "formula": "HMn", "about": "Each species is calculated as one molecule in vacuum, in its lowest form found. Molecules are chosen to fill series, and some have never been made.", "series": ["The ions of MH, in the gas", "The ions of MnX, in the gas", "The ions of MnH(CO)ₙ, in the gas", "Ions by the loss of H from MH, in the gas", "Ions by the loss of X from MnX, in the gas", "Ions by the loss of H from MnH(CO)ₙ, in the gas"], "method": {"program": "PySCF 2.15.1, with density fitting. Our own code converges most of its orbitals, by direct minimisation, moves the atoms, and does some of its sums in a faster order.", "structures": "Relaxed in ωB97X-D3(BJ) and def2-TZVP (def2-SVP on C and H past 12 atoms), with core potentials beyond Kr, and with diffuse s and p functions for an anion. Differences of its forces gave the harmonic vibrations. Hirshfeld's charges and spins rest on spherical, spin-restricted Hartree–Fock atoms in their ground configurations, with fractional fillings.", "search": "A neutral's shapes, conformers and spins were searched with the learned potential OrbMol-v2, and then with DFT. Each ion was relaxed in its likely spins, first in def2-SVP, from the neutral's structure, from forms that the potential proposed and, with up to 8 atoms, from stretched and bent ones. It's the lowest form that any start reached, even if its bonds changed. Other isomers weren't searched for, and may lie lower.", "energies": "Differences of single points on those structures, with all electrons and scalar relativity (X2C), in x2c-TZVPPall with diffuse s, p and d functions (on H, x2c-TZVPall with a diffuse s). Each electronic state is the lowest found in ωB97X-D3(BJ), and the other methods start from it. Open shells are unrestricted, and so is a singlet where that was found to lower it. The main method is ωB97M-V, whose VV10 term is added after convergence, and B2GP-PLYP is a double hybrid. Each species has the spin that is lowest in ωB97M-V, unless all three other functionals put another lower. PBE0, and r²SCAN more so, tend to spread a hole or an extra electron too widely, which makes such ions too stable. An anion counts only if it holds its electron, in ωB97M-V and at its own structure, since the energy of one that doesn't depends on the basis.", "CCSD(T)": "On BHandHLYP's determinant of the same state, in x2c-QZVPPall with diffuse s to f functions (on H, x2c-TZVPPall with diffuse s and p). The empty orbitals are cut to the natural ones with fillings over about 10⁻⁴, and MP2 adds the rest. The valence is correlated, with the outer core of groups 1 to 12 and the filled d shell of groups 13 and 14. It isn't extrapolated to a complete basis.", "shared_terms": "Every method's value includes the same spin–orbit shift, from two-component X2C with Boettger's screening, in a split-valence basis, with 30% exact and 70% non-collinear Slater exchange, whose spin part is scaled where a transition metal's spin would otherwise change. In tests that scaling itself lowered a state by up to 0.14 eV (2% of an ionisation energy), and which states had it isn't recorded. The shift can also miss much of a degenerate level's lowering, which matters most in small radicals of heavy metals. Adiabatic values and thresholds are for 0 K, with the same unscaled zero-point energies. Vertical ones have none. An affinity is positive where the anion lies below the neutral."}, "checks_against_measurements": ["On 24 measured vertical ionisation energies of transition metals' compounds (d⁰ and d¹⁰ halides and oxides, metallocenes and two carbonyls), ωB97M-V is off by a mean of 0.22 eV (2.3%), which passes the limit of 5% that was set beforehand, as do its trends. It had no case like this one, so this counts as unchecked.", "On 23 measured adiabatic ionisation energies of transition metals' compounds (small oxides, carbonyls, Cp compounds and three monofluorides), ωB97M-V is off by a mean of 0.22 eV (2.9%), which passes the limit of 5% that was set beforehand, as do its trends. It had no case like this one, so this counts as unchecked.", "On 36 measured adiabatic electron affinities of transition metals' compounds (mostly oxides and carbonyls, with only two halides), ωB97M-V is off by a mean of 0.20 eV (9.8%), which passes the limit of 12% that was set beforehand, as do its trends. Its mean signed error is -5.6%, and its largest is 0.82 eV. Its differences between related molecules are 32% off, and 71 of the 72 that are clearly not zero have the right sign. The other methods' mean errors are PBE0-D3(BJ) 9.5% on 36, r²SCAN-D4 10.7% on 36, B2GP-PLYP-D3(BJ) 18.5% on 36, CCSD(T) 4.9% on 30.", "On 14 measured vertical detachment energies (two thirds of them of metal halides' closed-shell anions), ωB97M-V is off by a mean of 0.13 eV (2.7%), but that is too few to judge. It gave no value for 1 more. Its mean signed error is -2.0%, and its largest is 0.22 eV. Its differences between related molecules are 17% off, and 5 of the 5 that are clearly not zero have the right sign. The other methods' mean errors are PBE0-D3(BJ) 11.1% on 14, r²SCAN-D4 15.0% on 14, B2GP-PLYP-D3(BJ) 5.4% on 14, CCSD(T) 1.2% on 14.", "On 16 measured thresholds of dissociative ionisation (of halomethanes, three hydrides and three carbonyls), ωB97M-V is off by a mean of 0.25 eV (2.1%), which passes the limit of 3% that was set beforehand, as do its trends. It had no case like this one, so this counts as unchecked.", "Vertical affinities and the other thresholds have no check of their own."], "check_of_the_search": "120 of these molecules, of up to 25 atoms, were drawn at random and calculated again from other starts, with twice the search. Of 63 main-group ones, 59 kept their ionisation energies and adiabatic affinity within 0.05 eV (about 0.5% of an ionisation energy), and in 1 a value changed by over 0.2 eV or only one search found the ion. Of 57 with a transition metal, 54 kept their ionisation energies and adiabatic affinity within 0.05 eV (about 0.5% of an ionisation energy), and in none a value changed by over 0.2 eV or only one search found the ion.", "check_in_a_second_code": "Psi4 1.11 repeated ωB97M-V's single points for 56 small molecules drawn at random, from its own first guess and with no search for the electronic state. Of 99 adiabatic ionisation energies and affinities, 88 agree within 0.02 eV (about 0.2% of an ionisation energy, or 1% of an affinity), and 9 differ by over 0.1 eV. In 8 of those Psi4's total energies are the higher, as they would be if it stopped in a higher state. The median difference is 0.3 meV. ", "doubts": ["Some of these results are doubtful; see the notes after them."], "ionisation": {"vertical_ionisation_energy": {"eV": {"ωB97M-V": 7.06, "PBE0-D3(BJ)": 7.1, "r²SCAN-D4": 7.17, "B2GP-PLYP-D3(BJ)": 7.06, "CCSD(T)": 7.12}, "agreement": "They agree on its sign, and span 0.11 eV (2% of ωB97M-V's).", "of_which_eV": {"spin–orbit": 0.0}}, "adiabatic_ionisation_energy": {"eV": {"ωB97M-V": 6.97, "PBE0-D3(BJ)": 7.03, "r²SCAN-D4": 7.08, "B2GP-PLYP-D3(BJ)": 6.99, "CCSD(T)": 7.05}, "agreement": "They agree on its sign, and span 0.11 eV (2% of ωB97M-V's).", "of_which_eV": {"zero-point": 0.01, "spin–orbit": 0.0}}, "the_ion's_relaxation_from_the_neutral's_structure_in_ωB97M-V_eV": -0.1, "the_orbital_that_is_emptied_in_ωB97M-V": {"percent_on": {"Mn 4s": 46, "H 1s": 34, "beyond the free atoms' filled and partly filled shells": 19}, "rms_radius_Å": 1.9, "without_that_electron_it_is_a": "sextet"}}, "attachment": {"vertical_electron_affinity": {"eV": {"ωB97M-V": 0.9, "PBE0-D3(BJ)": 0.67, "r²SCAN-D4": 0.71, "B2GP-PLYP-D3(BJ)": 0.67, "CCSD(T)": 0.79}, "agreement": "They agree on its sign, and span 0.23 eV (26% of ωB97M-V's).", "of_which_eV": {"spin–orbit": 0.0}}, "adiabatic_electron_affinity": {"eV": {"ωB97M-V": 0.93, "PBE0-D3(BJ)": 0.69, "r²SCAN-D4": 0.72, "B2GP-PLYP-D3(BJ)": 0.7, "CCSD(T)": 0.81}, "agreement": "They agree on its sign, and span 0.24 eV (26% of ωB97M-V's).", "of_which_eV": {"zero-point": 0.02, "spin–orbit": 0.0}}, "anion's_vertical_detachment_energy": {"eV": {"ωB97M-V": 0.93, "PBE0-D3(BJ)": 0.69, "r²SCAN-D4": 0.72, "B2GP-PLYP-D3(BJ)": 0.7, "CCSD(T)": 0.81}, "agreement": "They agree on its sign, and span 0.24 eV (26% of ωB97M-V's).", "of_which_eV": {"spin–orbit": 0.0}}, "the_ion's_relaxation_from_the_neutral's_structure_in_ωB97M-V_eV": 0.0, "the_extra_electron's_orbital_in_the_relaxed_anion_in_ωB97M-V": {"percent_on": {"Mn 4s": 61, "Mn 3d": 13, "H 1s": 13, "beyond the free atoms' filled and partly filled shells": 13}, "rms_radius_Å": 2.3, "without_that_electron_it_is_a": "septet"}}, "breaking": {"a_threshold_is": "The least energy that an electron has to bring, for two parts at rest in their lowest forms. An ion can appear later than that, since no barrier or rate of breaking is calculated, and attachment happens only at the molecule's resonances, which aren't calculated either. A negative threshold means that the step gives out energy. To break a bond into neutrals or an ion pair, an electron usually has to excite the molecule first, which can take several eV more than the energy given. Only the breaks that are listed were calculated, and another, such as one within a ligand or the loss of H2 or HX, may need less.", "breaks": [{"parts": [{"species": "Mn", "name": "manganese atom", "spins": {"Mn": "sextet", "Mn⁺": "septet"}, "in_ωB97M-V_eV": {"adiabatic ionisation energy": 7.56}, "notes": ["The lowest form found of Mn⁻ doesn't hold its electron in ωB97M-V."]}, {"species": "H", "name": "hydrogen atom", "spins": {"H": "doublet", "H⁺": "singlet", "H⁻": "singlet"}, "in_ωB97M-V_eV": {"adiabatic ionisation energy": 13.45, "adiabatic electron affinity": 0.76}}], "thresholds": [{"bond dissociation energy at 0 K": "MnH → Mn + H", "eV": {"ωB97M-V": 1.44, "PBE0-D3(BJ)": 1.75, "r²SCAN-D4": 2.03, "B2GP-PLYP-D3(BJ)": 1.44, "CCSD(T)": 1.56}, "agreement": "They agree on its sign, and span 0.59 eV (41% of ωB97M-V's).", "of_which_eV": {"zero-point": -0.1, "spin–orbit": 0.0}}, {"dissociative ionisation": "e⁻ + MnH → Mn⁺ + H + 2 e⁻", "eV": {"ωB97M-V": 9.01, "PBE0-D3(BJ)": 8.88, "r²SCAN-D4": 8.99, "B2GP-PLYP-D3(BJ)": 8.8, "CCSD(T)": 8.97}, "agreement": "They agree on its sign, and span 0.21 eV (2% of ωB97M-V's).", "of_which_eV": {"zero-point": -0.1, "spin–orbit": 0.0}, "dissociation_energy_of_MnH⁺_into_these_in_ωB97M-V_eV": 2.03}, {"dissociative ionisation": "e⁻ + MnH → Mn + H⁺ + 2 e⁻", "eV": {"ωB97M-V": 14.9, "PBE0-D3(BJ)": 15.39, "r²SCAN-D4": 15.63, "B2GP-PLYP-D3(BJ)": 15.02, "CCSD(T)": 15.17}, "agreement": "They agree on its sign, and span 0.73 eV (5% of ωB97M-V's).", "of_which_eV": {"zero-point": -0.1, "spin–orbit": 0.0}, "dissociation_energy_of_MnH⁺_into_these_in_ωB97M-V_eV": 7.92}, {"dissociative attachment": "e⁻ + MnH → Mn + H⁻", "eV": {"ωB97M-V": 0.68, "PBE0-D3(BJ)": 1.17, "r²SCAN-D4": 1.35, "B2GP-PLYP-D3(BJ)": 0.93, "CCSD(T)": 0.84}, "agreement": "They agree on its sign, and span 0.67 eV (99% of ωB97M-V's).", "of_which_eV": {"zero-point": -0.1, "spin–orbit": 0.0}, "dissociation_energy_of_MnH⁻_into_these_in_ωB97M-V_eV": 1.61}, {"ion pair": "e⁻ + MnH → Mn⁺ + H⁻ + e⁻", "eV": {"ωB97M-V": 8.24, "PBE0-D3(BJ)": 8.29, "r²SCAN-D4": 8.31, "B2GP-PLYP-D3(BJ)": 8.3, "CCSD(T)": 8.24}, "agreement": "They agree on its sign, and span 0.07 eV (1% of ωB97M-V's).", "of_which_eV": {"zero-point": -0.1, "spin–orbit": 0.0}}]}], "notes": ["In ωB97M-V the lowest dissociative ionisation here is e⁻ + MnH → Mn⁺ + H + 2 e⁻, at 9.01 eV. It's the lowest in the other methods too."]}, "structures": [{"species": "MnH", "spin": "septet", "⟨S²⟩_in_ωB97M-V": 12.0, "spins_relaxed": ["singlet", "triplet", "quintet", "septet"], "electronic_energies_of_other_low_spins_over_this_one_eV": {"quintet": {"ωB97M-V": -0.09, "PBE0-D3(BJ)": 0.25, "r²SCAN-D4": 0.29, "B2GP-PLYP-D3(BJ)": 0.21, "note": "This is a mixture of spins (⟨S²⟩ is 6.61 in ωB97M-V), so the pure quintet's gap may differ much."}}, "starts_relaxed": {"by the learned potential": 40, "by DFT": 12}, "in_ωB97X-D3(BJ)": {"parts": [{"part": "Mn", "count": 1, "Hirshfeld_charge_e": 0.23, "Hirshfeld_spin": 5.86}, {"part": "H", "count": 1, "distances_Å": {"Mn–H": 1.749}, "Hirshfeld_charge_e": -0.23, "Hirshfeld_spin": 0.14}], "zero_point_energy_eV": 0.095, "harmonic_wavenumbers_cm⁻¹": "1532", "atoms_Å": "Mn 0.000 0.000 0.000; H -0.739 -1.556 -0.300"}}, {"species": "MnH⁺", "spin": "sextet", "⟨S²⟩_in_ωB97M-V": 8.77, "spins_relaxed": ["doublet", "quartet", "sextet", "octet"], "starts_relaxed": {"by DFT": 7}, "in_ωB97X-D3(BJ)": {"parts": [{"part": "Mn", "count": 1, "Hirshfeld_charge_e": 1.04, "Hirshfeld_spin": 5.0}, {"part": "H", "count": 1, "distances_Å": {"Mn–H": 1.611}, "Hirshfeld_charge_e": -0.04, "Hirshfeld_spin": 0.0}], "zero_point_energy_eV": 0.11, "harmonic_wavenumbers_cm⁻¹": "1772", "atoms_Å": "Mn 0.000 0.000 0.000; H -0.754 -1.406 -0.221"}}, {"species": "MnH⁻", "spin": "sextet", "⟨S²⟩_in_ωB97M-V": 8.78, "spins_relaxed": ["doublet", "quartet", "sextet", "octet"], "starts_relaxed": {"by DFT": 7}, "in_ωB97X-D3(BJ)": {"parts": [{"part": "Mn", "count": 1, "Hirshfeld_charge_e": -0.69, "Hirshfeld_spin": 4.96}, {"part": "H", "count": 1, "distances_Å": {"Mn–H": 1.803}, "Hirshfeld_charge_e": -0.31, "Hirshfeld_spin": 0.04}], "zero_point_energy_eV": 0.073, "harmonic_wavenumbers_cm⁻¹": "1176", "atoms_Å": "Mn 0.000 0.000 0.000; H -0.799 -1.583 -0.324"}}], "notes_on_the_results": {"doubts": ["The methods disagree on the spin of MnH: the quintet is lower in ωB97M-V, by up to 0.09 eV. The relaxed MnH is taken as the septet in every method."]}, "run_times": ["search over shapes, conformers and spins, with the learned potential OrbMol-v2 (2 atoms): 14 s on 4 vCPUs (AMD EPYC).", "ωB97X-D3(BJ) relaxations of a neutral species, with its vibrations, and its single points in four functionals and with spin–orbit coupling, and its ions at that structure, its Hartree–Fock orbitals and its dipole in small fields, in PySCF, 3 runs (1 to 2 atoms): 6 to 216 s each on 4 vCPUs (AMD EPYC).", "CCSD(T) in a quadruple-zeta basis, in PySCF, 8 runs (1 to 2 atoms): 4 to 50 s each on 4 vCPUs (AMD EPYC).", "ωB97X-D3(BJ) relaxations of a cation, with its vibrations, and its single points in four functionals and with spin–orbit coupling, in PySCF, 3 runs (1 to 2 atoms): 4 to 97 s each on 4 vCPUs (AMD EPYC).", "ωB97X-D3(BJ) relaxations of an anion, with its vibrations, and its single points in four functionals and with spin–orbit coupling, in PySCF, 2 runs (1 to 2 atoms): 4 to 82 s each on 4 vCPUs (AMD EPYC).", "ωB97X-D3(BJ) relaxations of an anion, in PySCF (1 atoms): 44 s on 4 vCPUs (AMD EPYC)."]}